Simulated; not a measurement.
{"formula": "Sr3Te2O9", "space_group": "P6_3/mmc", "property": "electric field gradients and quadrupole couplings", "method": {"name": "r²SCAN", "program": "dft", "known_error": "In our tests on 74 crystals, 83 quadrupole couplings of various elements lay typically 10% from the measured ones, and within 25% four times in five, though small ones can be far off."}, "notes": ["The gradients are for atoms at rest. Vzz is the tensor's principal value of largest size. A coupling is the size of eQVzz/h, for the isotope's tabulated quadrupole moment Q (Stone, IAEA, INDC(NDS)-0833, 2021). A site's number counts its element's sites in the structure's order.", "Spin–orbit coupling is left out, which can move the gradients at and beside Te. In our tests it moved some heavy elements' by next to nothing, and Bi's in Bi₂Se₃ by over half.", "The remaining notes are on the crystal's structure and ground state.", "The gap in r²SCAN is typically 20 to 30% too narrow, by our tests."], "values": {"sites": {"Sr1": {"Vzz_1e21_V_per_m2": -3.74, "asymmetry": 0.0, "isotope": "87Sr", "quadrupole_coupling_size_MHz": 27.6, "highest_NQR_line_MHz": 4.6}, "Sr2": {"Vzz_1e21_V_per_m2": 1.35, "asymmetry": 0.0, "isotope": "87Sr", "quadrupole_coupling_size_MHz": 9.98, "highest_NQR_line_MHz": 1.66}, "Te": {"Vzz_1e21_V_per_m2": 8.11, "asymmetry": 0.0}, "O1": {"Vzz_1e21_V_per_m2": -9.75, "asymmetry": 0.62, "Vzz_axis": "at right angles to c", "isotope": "17O", "quadrupole_coupling_size_MHz": 6.03, "highest_NQR_line_MHz": 1.7}, "O2": {"Vzz_1e21_V_per_m2": 12.3, "asymmetry": 0.25, "Vzz_axis": "towards a neighbouring Te", "isotope": "17O", "quadrupole_coupling_size_MHz": 7.58, "highest_NQR_line_MHz": 2.25}}}, "structure": {"cell": {"a": 5.661, "c": 13.97}, "sites": [["Sr", "2c", "1/3", "2/3", 0.25], ["Sr", "4f", "1/3", "2/3", 0.5551], ["Te", "4e", 0, 0, 0.1477], ["O", "6h", 0.8519, 0.7038, 0.25], ["O", "12k", 0.1698, 0.3396, 0.089]], "relaxed_in": "r²SCAN", "starting_structure": "a guess, made by putting other elements into another crystal's structure, and relaxing or resizing it with learned potentials"}, "ground_state": {"method": "r²SCAN", "program": "dft", "energy_above_hull_meV_per_atom": 62, "magnetic_order": "none"}, "notes_on_the_results": {"notes": ["By Löwdin's projections, O1's p orbital along the axis of Vzz holds 1.83 electrons, and the two across it 1.59 each on average; O2's p orbital along the axis of Vzz holds 1.46 electrons, and the two across it 1.78 each on average. These counts move charge from anions to cations, so they compare only between sites with like neighbours, and to about 0.03 electron. In our tests such counts followed large changes of a gradient, but not always those of about 10%."]}, "run_times": {"this_property": ["r²SCAN single point with electric field gradients (28 atoms, 147 k-points): 17 s on 4 vCPUs (AMD EPYC).", "r²SCAN single point (28 atoms, 147 k-points): 39 s on 4 vCPUs (AMD EPYC).", "Together these used 3.7 vCPU-minutes."]}}